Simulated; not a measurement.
{"formula": "ZrP2S6", "space_group": "P4_2/m", "property": "self-trapping of a carrier as a small polaron", "of": {"carrier": "hole"}, "method": {"name": "r²SCAN supercell at one k-point, searched from several distortions in PBEsol, with the carrier's self-interaction avoided by taking its energy from an orbital of the distorted, neutral cell and its forces from a run with a twentieth of it, and corrected for the cell's size", "program": "VASP 6.6.1, with our DFT code for the permittivities, and pydefect 0.10.1 for the correction", "known_error": "In 34 cases in oxides and halides, of which only three were free holes, it agreed with measurement on whether a carrier traps itself."}, "notes": ["A starting distortion around a single atom was calculated for S, and for no other element.", "The remaining notes are on the crystal's structure and ground state.", "The gap in r²SCAN is typically 20 to 30% too narrow, by our tests."], "caution": "Some of these results are doubtful; see the notes after them.", "structure": {"cell": {"a": 6.8, "c": 9.548}, "sites": [["Zr", "2e", 0, 0, 0.25], ["P", "4j", 0.0554, 0.3431, 0], ["S", "4j", 0.1807, 0.8405, 0], ["S", "8k", 0.207, 0.3066, 0.1791]], "relaxed_in": "r²SCAN", "starting_structure": "a calculated one from the Materials Project"}, "values": {"trapping_energy_eV": 0.0}, "ground_state": {"method": "r²SCAN", "program": "our DFT code", "energy_above_hull_meV_per_atom": 0, "magnetic_order": "none"}, "notes_on_the_results": {"notes": ["The supercell has 54 atoms, and its images lie 9.6 Å apart. In that cell, at one mean-value k-point, away from Γ, VASP relaxed five starting distortions with PBEsol, and then with r²SCAN the two lowest that stayed localised and the likeliest that didn't. In r²SCAN, at that k-point, the undistorted cell's highest filled orbital is 97% on S, counting only what lies within spheres about the atoms.", "No self-trapped hole was found. Held on a pair of S that were 3.28 Å apart, it costs 0.09 eV more than a free hole at the valence-band top, and is on the verge of spreading out. So the trapping energy is given as 0, though that cost is within this method's error. A large polaron, wider than the cell, isn't ruled out.", "Another form of this crystal is 1 meV per atom lower, so this one may be unstable to a distortion that this supercell can't hold."]}, "run_times": {"this_property": ["Our DFT code, r²SCAN single point (18 atoms, 36 k-points): 9 s on 4 vCPUs (AMD EPYC).", "Our DFT code, r²SCAN DFPT Γ-point phonons, permittivity and Born charges with their ground state (18 atoms, 36 k-points, further k-points of its own for the field's response): 63 s on 16 vCPUs (AMD EPYC).", "pydefect, finite-size charge corrections, 6 runs: 3 to 8 s each on 4 vCPUs (Intel Xeon), summing to 31 s."]}}